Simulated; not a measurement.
{"formula": "W8Mo2Fe", "space_group": "C2/m", "property": "plasma frequency and Fermi velocity", "method": {"name": "r²SCAN", "program": "The DFT code and BoltzTraP2 26.3.1", "known_error": "In our tests on 28 metals, its plasma frequencies missed the measured ones by 13% in the median and were mostly too high, most of all in the magnets Fe and FeSn, at 1.7 and 2.6 times the measured."}, "notes": ["BoltzTraP2 interpolated the bands from 9568 irreducible k-points. The sums over the Fermi surface are at 300 K, without spin–orbit coupling. The plasma frequency is Drude's, unscreened. All electrons are taken to have one mean free path λ, which isn't calculated. Correlations that make electrons heavier are left out.", "These are the figures of the magnetic order that is given, and can change much with that order.", "The remaining notes are on the crystal's structure and ground state.", "r²SCAN puts the magnetic metals Cr, Fe and Co too low in energy beside many of their compounds, so one that has been made can seem unstable, most of all where that element is among its competing phases.", "r²SCAN can give a metal moments that are too large, or that the real one lacks, and can choose the wrong order."], "caution": "The crystal's structure or ground state is in some doubt; see the notes after the results.", "values": {"plasma_frequency_eV": 3.49, "rms_fermi_velocity_1e5_m_per_s": 4.18, "resistivity_times_mean_free_path_1e-16_ohm_m2": 18.7, "lowest_plasma_frequency_eV": 3.09, "highest_plasma_frequency_eV": 3.81, "resistivity_times_mean_free_path_along_best_axis_1e-16_ohm_m2": 16.4, "resistivity_times_mean_free_path_along_worst_axis_1e-16_ohm_m2": 23.0}, "structure": {"cell": {"a": 16.002, "b": 3.157, "c": 7.017, "beta": 105.23}, "sites": [["W", "4i", 0.0904, 0, 0.4512], ["W", "4i", 0.1803, 0, 0.9081], ["W", "4i", 0.3651, 0, 0.8209], ["W", "4i", 0.4556, 0, 0.2698], ["Mo", "4i", 0.2726, 0, 0.3631], ["Fe", "2a", 0, 0, 0]], "relaxed_in": "r²SCAN", "starting_structure": "a calculated one from the Alexandria database"}, "ground_state": {"method": "r²SCAN", "program": "dft", "energy_above_hull_meV_per_atom": 73, "magnetic_order": "antiferromagnetic"}, "notes_on_the_results": {"notes": ["The plasma frequency is 3.81 eV along b, 3.54 at 5° from c and 3.09 at 5° from the normal to the bc plane, with a root mean square of 3.49. On their own k-mesh, these sums have 0.41 states per eV and atom at the Fermi level.", "The resistivity times λ is 16.4 × 10⁻¹⁶ Ω m² along b, 17.9 at 5° from c and 23.0 at 5° from the normal to the bc plane, with a harmonic mean of 18.7.", "The remaining notes are on the crystal's structure and ground state.", "A non-collinear magnetic order, of which none was calculated, is likely to be lower."]}, "run_times": {"this_property": ["r²SCAN single point with band energies, 63 runs (22 atoms, 280 k-points, spin-polarised): from 55 s (bands at 160 k-points) to 4.5 min (bands at 299 k-points) on 16 vCPUs, summing to 2.8 h.", "BoltzTraP2, band interpolation and Boltzmann transport, 4 runs (22 atoms, 34 bands): from 9 s (448 irreducible k-points) to 17 s (1,243 irreducible k-points) on 4 vCPUs (Intel Xeon), summing to 47 s.", "BoltzTraP2, band interpolation and Boltzmann transport, 2 runs (22 atoms, 34 bands): 44 s (3,442 irreducible k-points) and 5.0 min (9,568 irreducible k-points) on 32 vCPUs (AMD EPYC).", "Together these used 48 vCPU-hours."]}}